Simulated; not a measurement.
{"formula": "Sr2PdCu2", "space_group": "C2/m", "property": "orbital make-up of the electronic states", "method": {"name": "r²SCAN, with Löwdin's projections of the states", "program": "our DFT code", "known_error": "In our tests on 61 crystals, our DFT code and VASP agreed within 0.05 eV on a centre and 1 point on a share nine times in ten, but another choice of orbitals often changes a share by 10 to 60% of itself, and typically moves a centre by 0.1 eV, or by 0.3 for an early metal's d and 0.7 for a metal's p."}, "notes": ["Our DFT code projects the states on free atoms' orbitals, made orthogonal by Löwdin's method, and our own script averages over energy, so counts and shares are approximate.", "A shell's centre is the mean energy of the middle 80% of its filled states, over all its element's atoms, and its marks are the means around their 10% and 90% points. Its count includes its share of the bonds, so a formally empty shell has one too.", "Energies are from the Fermi level, and states are counted down to −12 eV. A shell may have gaps between its marks, so its centre is a mean and needn't be a level. Weight in a distant band can pull a mark far out, and the centre too.", "Densities of states are of both spins, and are converged to about 5%, except beside narrow peaks and in dips. Those at the Fermi level are averaged over about 0.1 eV, so beside a steep edge they take in its tail.", "The empty d shell of Sr is projected on for the shares, and not for the counts.", "The d shell of Sr is wide enough to take in part of the neighbours' states, so its weight at the Fermi level can be too high."], "caution": "Some of these results are doubtful; see the notes after them.", "structure": {"cell": {"a": 11.192, "b": 4.349, "c": 11.32, "beta": 115.93}, "sites": [["Sr", "4i", 0.095, 0, 0.3891], ["Sr", "4i", 0.3, 0, 0.8629], ["Pd", "4i", 0.4289, 0, 0.1832], ["Cu", "4i", 0.0368, 0, 0.9157], ["Cu", "4i", 0.398, 0, 0.393]], "relaxed_in": "r²SCAN", "starting_structure": "a calculated one from the Alexandria database"}, "values": {"filled_shells": {"Pd 4d": {"electrons_per_atom": 9.7, "centre_eV": -2.85, "lower_mark_eV": -3.8, "upper_mark_eV": -1.7}, "Cu 3d": {"electrons_per_atom": 9.9, "centre_eV": -2.73, "lower_mark_eV": -3.5, "upper_mark_eV": -1.9}}, "states_at_the_fermi_level_per_eV_per_atom": 0.41, "mean_states_per_eV_per_atom_in_ranges_from_the_fermi_level": {"−1.5 to 0 eV": 0.41, "−0.3 to 0 eV": 0.4, "0 to 0.3 eV": 0.38, "0 to 1.5 eV": 0.56}, "shares_at_the_fermi_level_percent": {"Sr 4d": 42, "Pd 4d": 8, "Cu 3d": 7, "the rest": 43}, "states_at_the_fermi_level_per_eV_per_atom_of_its_element": {"Sr 4d": 0.43, "Pd 4d": 0.15, "Cu 3d": 0.07}}, "ground_state": {"method": "r²SCAN", "program": "our DFT code", "energy_above_hull_meV_per_atom": 50, "magnetic_order": "none"}, "notes_on_the_results": {"notes": ["Within 1.5 eV of the Fermi level the density of states, per eV and atom and averaged over about 0.1 eV, is highest (0.83) at the upper end of that range. Within 1.5 eV of the Fermi level it is lowest (0.30) at −0.65 eV.", "The rest of the states lies in shells that aren't named, such as most elements' outer s, or in no orbital, as between the atoms. At the Fermi level it is so large that the named shells are a poor description. Most metals' empty p shells aren't projected on, so their neighbours' counts and shares take in part of that weight."]}, "run_times": {"this_property": ["Our DFT code, r²SCAN single point with density of states, 2 runs (10 atoms, 9×9×9 k-mesh, 17×17×17 k-mesh for the density of states): 2.6 to 3.0 min each on 16 vCPUs (AMD EPYC).", "Of these, the runs added for the analysis of the shells (methods run: r²SCAN) used 42 vCPU-minutes.", "Of these, the runs added for the analysis of the Fermi level (methods run: r²SCAN) used 47 vCPU-minutes.", "A calculation may also rest on runs that weren't added for it."]}}